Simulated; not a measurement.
{"material": "amorphous SiO₂/largely crystalline HfO₂ with an oxide layer of 75% Ti and 25% Yb", "family": "dipole layers between amorphous silica and largely crystalline hafnia", "design": {"dopant": "Ti", "codopant": "Yb", "share": 25}, "added_cations_1e14_per_cm2": {"Ti": 5.44, "Yb": 1.81}, "method": "Learned potentials made this structure. NEP89 quenched the two films, and PET-MAD relaxed them, and then, with every mass set to 25 u, melted the middle of the stack at 5000 K, held it at 3200 K for 4.5 ps, cooled it to 1400 K in 9 ps and then to 100 K, and relaxed it. r²SCAN in VASP at 420 eV (PAW, Γ point, dipole correction) then relaxed it for up to 12 steps, towards 0.12 eV/Å. Atoms tagged 0 stayed where the potentials put them, and those tagged 2 moved as one body. A threshold shift is the vacuum step of a blank, which is the same stack with a layer of HfO₂, less this stack's. The learned potential is poor for open 4f shells, so it melted Lu in place of Yb, and only the DFT relaxation tells the two apart. There Yb is trivalent, with its 4f electrons held in the core, so their levels are left out of the gap. Our DFT code has no PAW file of Eu, Gd or Yb with 4f in the core, so VASP calculated these cells. The undoped ones are our DFT code's.", "check_against_measurements": "This method missed its check: for six elements, differences between mean shifts were 0.32 V off, where 0.25 was allowed and predicting no change gives 0.44. That supports a large change's direction, and not its size. The other quantities are unchecked. Measured with Ti alone, in other stacks: about +0.25 V for 1 nm of its oxide (Maeng et al., Applied Physics Letters 96, 082905, 2010). No measured shift was compared for Yb.", "limits": "There is no silicon channel, gate metal or fixed charge, and the layer was put at the interface by hand. The potentials have no explicit long-range electrostatics. PET-MAD's energies favour large dipoles more than r²SCAN's do, so it probably exaggerates differences between layers. The slab's free faces can set its gap. The melt's height is fixed by an assumed volume for each oxide, which the added thickness mostly repeats.", "note": "This is one small glass. Its step scatters from glass to glass by 0.6 to 1.2 V, depending on the layer, so only the mean of many is a prediction. A state's shares are of its weight inside VASP's PAW spheres, and another division would give other shares.", "zero_of_the_shifts": "The blank only adds HfO₂ to HfO₂, which should shift nothing, yet its vacuum step lies 0.26 ± 0.05 V from that of the stack with no layer, for an unknown cause. So the zero of these shifts is unsure by about that much, and those from the blank were mostly more negative than the measured ones. This layer's mean shift is negative from the blank and positive from the stack with no layer, so the calculation doesn't show which way it moves a threshold.", "threshold_shift_of_all_cells_V": {"mean": -0.087, "standard_error": 0.07, "cells": 126, "mean_from_the_stack_with_no_layer": 0.182}, "r2SCAN": {"vacuum_step_hafnia_less_silica_eV": 0.264, "slab_gap_eV": 2.821, "highest_filled_state_shares": {"O": 0.93, "Si": 0.0, "Hf": 0.07, "Ti": 0.01, "Yb": 0.0}, "lowest_empty_state_shares": {"O": 0.1, "Si": 0.0, "Hf": 0.03, "Ti": 0.87, "Yb": 0.0}, "threshold_shift_V": -0.718, "largest_force_left_eV_per_angstrom": 0.081, "dopants": {"Ti": {"effective_coordination_number": 4.11, "oxygen_bond_angstrom": 1.867, "share_of_its_oxygens_on_Si": 0.28, "share_of_its_oxygens_on_Hf": 0.76}, "Yb": {"effective_coordination_number": 6.03, "oxygen_bond_angstrom": 2.292, "share_of_its_oxygens_on_Si": 0.29, "share_of_its_oxygens_on_Hf": 0.79}}, "Si_O_Si_bridges": 42, "oxygens_on_one_Si": 12, "O_O_bonds": 0}, "structure_from_the_learned_potentials": {"cell_angstrom": [10.5, 10.5, 29.0], "elements": "O O Si Si Si O O O Si O O Si O O Si O Si O Si Si O O O O O Si O Si O O O O Si O Si Si O O Si O O O O Si O O O O O O Si O O Si O O O O O O Si O Si O Si Si O O O Si Si O O O O O O O Hf O O Hf O Hf O Hf Hf O Hf O Hf Hf O O Hf O O O Hf O O O O O O Hf O O Hf O O Hf O O Hf O Hf O Hf O Hf Hf Hf O Hf O Hf O O O Hf O O O O O O O O O Hf O O Hf O O Ti Ti O Ti Yb O O Ti Ti O O O O O Yb O Ti O O O O", "tags": "11100011100110011011101000011110000000100010011110101111001111101011100022111121112122111221121122212221122111211111211112212211121212112211111211111111111111111111111", "positions_angstrom": [[2.622, 10.182, 10.157], [7.255, 9.691, 12.931], [10.255, 7.629, 9.449], [5.177, 0.056, 6.834], [10.236, 8.836, 7.22], [8.065, 0.122, 8.533], [2.544, 4.122, 12.081], [0.502, 10.162, 12.127], [7.294, 0.655, 12.203], [1.141, 4.42, 7.614], [4.697, 5.555, 5.653], [2.992, 3.572, 15.631], [7.557, 4.718, 20.196], [2.021, 5.082, 5.249], [1.091, 3.98, 6.047], [10.048, 7.764, 11.058], [3.164, 9.245, 11.337], [6.965, 6.523, 6.797], [6.725, 10.278, 9.397], [5.876, 4.855, 9.661], [0.974, 6.653, 9.052], [5.476, 10.496, 8.397], [7.384, 4.674, 10.261], [4.266, 1.364, 6.435], [8.49, 2.088, 6.804], [3.159, 6.142, 5.779], [2.283, 10.496, 5.463], [2.079, 1.121, 9.636], [3.354, 2.761, 17.06], [0.598, 1.421, 10.292], [7.533, 7.603, 14.674], [9.384, 10.019, 6.424], [2.674, 8.983, 5.977], [4.204, 9.258, 6.555], [2.622, 1.268, 6.447], [8.585, 3.684, 6.46], [8.774, 4.814, 7.641], [2.877, 6.382, 7.366], [3.319, 3.777, 10.745], [6.706, 0.15, 6.228], [2.934, 7.616, 5.095], [1.292, 8.655, 6.809], [10.431, 8.235, 13.571], [8.154, 0.487, 6.955], [1.854, 2.555, 5.869], [6.838, 8.713, 9.8], [2.875, 4.856, 9.603], [3.53, 10.087, 12.662], [4.943, 3.948, 10.622], [9.471, 7.399, 7.027], [3.929, 9.45, 14.116], [7.084, 4.106, 5.87], [5.557, 6.435, 9.814], [10.414, 1.133, 11.754], [6.514, 0.607, 10.765], [4.48, 8.46, 10.899], [10.009, 3.853, 5.614], [5.543, 4.683, 8.017], [2.019, 8.137, 11.73], [8.773, 6.79, 9.259], [5.883, 7.733, 10.666], [4.549, 0.211, 14.905], [0.504, 8.559, 12.115], [2.164, 1.002, 8.007], [6.696, 8.25, 13.438], [2.068, 5.464, 8.43], [8.802, 1.049, 11.758], [3.048, 2.286, 10.156], [5.12, 8.349, 13.888], [8.352, 6.4, 7.659], [6.032, 5.204, 6.543], [10.206, 9.215, 8.801], [9.384, 3.369, 22.26], [1.878, 10.23, 21.641], [9.731, 1.655, 20.215], [4.876, 3.686, 19.11], [9.939, 6.792, 18.447], [0.294, 8.103, 16.046], [3.321, 8.63, 22.09], [6.987, 4.533, 17.456], [8.787, 5.618, 16.292], [9.535, 6.625, 14.73], [9.963, 8.713, 23.905], [5.902, 3.789, 20.997], [1.909, 1.635, 23.566], [3.09, 1.593, 21.903], [2.243, 7.027, 15.896], [7.727, 9.054, 20.28], [8.958, 8.533, 18.823], [4.138, 3.412, 22.056], [8.696, 1.45, 22.055], [0.652, 0.13, 19.891], [0.183, 8.611, 19.914], [6.82, 4.786, 22.801], [5.943, 10.432, 20.963], [5.073, 5.774, 21.062], [9.775, 7.063, 22.019], [7.222, 7.776, 23.831], [5.946, 6.65, 22.88], [1.498, 0.604, 15.698], [9.889, 10.204, 21.765], [1.514, 3.585, 21.767], [1.99, 8.681, 23.72], [6.868, 2.068, 21.419], [1.515, 4.317, 18.203], [0.635, 6.956, 23.48], [1.732, 6.845, 21.781], [2.017, 1.735, 20.175], [3.437, 4.909, 18.318], [2.628, 5.314, 20.099], [1.902, 5.06, 23.789], [5.228, 1.878, 18.156], [1.479, 3.317, 15.15], [2.496, 8.771, 14.629], [3.668, 8.76, 18.239], [5.391, 9.15, 19.215], [8.729, 5.273, 22.021], [2.188, 6.977, 17.925], [0.682, 3.359, 19.69], [7.402, 7.184, 18.282], [1.097, 6.774, 19.73], [3.032, 5.206, 22.081], [0.521, 3.418, 23.46], [4.864, 6.467, 18.386], [8.392, 8.573, 22.426], [9.905, 1.453, 23.748], [6.025, 7.309, 19.879], [10.232, 5.148, 20.317], [9.732, 0.128, 14.688], [7.388, 10.366, 22.424], [8.621, 5.229, 18.515], [9.925, 5.244, 23.801], [9.428, 3.441, 18.488], [5.406, 8.421, 21.643], [7.438, 6.908, 21.421], [3.028, 8.179, 20.124], [3.951, 6.796, 23.141], [4.317, 0.054, 22.328], [7.122, 1.384, 18.641], [4.084, 7.884, 16.409], [10.325, 2.049, 15.07], [0.731, 1.702, 18.117], [4.748, 1.301, 20.089], [0.697, 10.303, 23.354], [0.336, 2.142, 12.951], [6.541, 4.851, 14.946], [2.207, 0.978, 17.335], [7.73, 3.916, 15.778], [6.682, 7.331, 12.046], [8.87, 1.629, 18.211], [0.668, 4.342, 13.007], [0.988, 5.963, 14.608], [9.135, 5.837, 12.942], [0.574, 9.524, 14.95], [8.797, 5.578, 11.117], [10.153, 4.583, 10.996], [4.04, 0.318, 17.606], [4.018, 3.059, 14.492], [1.893, 9.901, 18.299], [6.117, 2.268, 16.158], [6.213, 6.41, 16.48], [9.498, 10.328, 18.249], [5.353, 1.828, 14.614], [3.301, 5.148, 16.11], [9.272, 3.669, 14.55], [6.569, 1.688, 13.218], [8.806, 2.044, 16.443]]}, "structure_after_r2SCAN": {"cell_angstrom": [10.5, 10.5, 29.0], "elements": "O O Si Si Si O O O Si O O Si O O Si O Si O Si Si O O O O O Si O Si O O O O Si O Si Si O O Si O O O O Si O O O O O O Si O O Si O O O O O O Si O Si O Si Si O O O Si Si O O O O O O O Hf O O Hf O Hf O Hf Hf O Hf O Hf Hf O O Hf O O O Hf O O O O O O Hf O O Hf O O Hf O O Hf O Hf O Hf O Hf Hf Hf O Hf O Hf O O O Hf O O O O O O O O O Hf O O Hf O O Ti Ti O Ti Yb O O Ti Ti O O O O O Yb O Ti O O O O", "tags": "11100011100110011011101000011110000000100010011110101111001111101011100022111121112122111221121122212221122111211111211112212211121212112211111211111111111111111111111", "positions_angstrom": [[2.667, 10.202, 10.131], [7.39, 9.694, 12.883], [10.257, 7.617, 9.432], [5.177, 0.056, 6.834], [10.236, 8.836, 7.22], [8.065, 0.122, 8.533], [2.543, 4.129, 12.05], [0.467, 10.132, 11.957], [7.363, 0.652, 12.147], [1.141, 4.42, 7.614], [4.697, 5.555, 5.653], [3.108, 3.543, 15.496], [7.775, 4.673, 20.019], [2.021, 5.082, 5.249], [1.091, 3.98, 6.047], [10.078, 7.706, 11.042], [3.216, 9.26, 11.301], [6.965, 6.523, 6.797], [6.728, 10.253, 9.381], [5.884, 4.849, 9.661], [0.976, 6.639, 9.038], [5.476, 10.496, 8.397], [7.402, 4.685, 10.225], [4.266, 1.364, 6.435], [8.49, 2.088, 6.804], [3.159, 6.142, 5.779], [2.283, 10.496, 5.463], [2.115, 1.136, 9.624], [3.52, 2.709, 16.889], [0.626, 1.463, 10.219], [7.636, 7.601, 14.604], [9.384, 10.019, 6.424], [2.674, 8.983, 5.977], [4.204, 9.258, 6.555], [2.622, 1.268, 6.447], [8.585, 3.684, 6.46], [8.774, 4.814, 7.641], [2.877, 6.382, 7.366], [3.342, 3.777, 10.733], [6.706, 0.15, 6.228], [2.934, 7.616, 5.095], [1.292, 8.655, 6.809], [10.543, 8.229, 13.523], [8.154, 0.487, 6.955], [1.854, 2.555, 5.869], [6.866, 8.678, 9.72], [2.906, 4.842, 9.571], [3.559, 10.09, 12.64], [4.965, 3.949, 10.634], [9.471, 7.399, 7.027], [4.014, 9.432, 14.077], [7.084, 4.106, 5.87], [5.543, 6.424, 9.803], [10.44, 1.135, 11.664], [6.511, 0.556, 10.757], [4.547, 8.496, 10.874], [10.009, 3.853, 5.614], [5.543, 4.683, 8.017], [2.064, 8.144, 11.648], [8.779, 6.783, 9.246], [5.922, 7.724, 10.628], [4.63, 0.197, 14.863], [0.55, 8.547, 12.05], [2.164, 1.002, 8.007], [6.799, 8.26, 13.372], [2.068, 5.464, 8.43], [8.83, 1.104, 11.644], [3.097, 2.288, 10.137], [5.224, 8.37, 13.792], [8.352, 6.4, 7.659], [6.032, 5.204, 6.543], [10.206, 9.215, 8.801], [9.623, 3.324, 22.065], [2.117, 10.185, 21.446], [9.949, 1.588, 20.029], [5.077, 3.653, 18.946], [10.131, 6.698, 18.316], [0.372, 8.049, 16.001], [3.56, 8.585, 21.895], [7.147, 4.507, 17.301], [8.945, 5.555, 16.157], [9.665, 6.655, 14.684], [10.201, 8.668, 23.71], [6.143, 3.751, 20.852], [2.148, 1.59, 23.371], [3.328, 1.548, 21.708], [2.385, 6.963, 15.807], [7.962, 9.003, 20.089], [9.189, 8.466, 18.646], [4.377, 3.367, 21.861], [8.934, 1.406, 21.86], [0.871, 0.051, 19.735], [0.408, 8.543, 19.726], [7.058, 4.741, 22.605], [6.178, 10.386, 20.792], [5.325, 5.733, 20.888], [10.014, 7.018, 21.824], [7.46, 7.732, 23.636], [6.185, 6.605, 22.684], [1.661, 0.576, 15.54], [10.128, 10.16, 21.57], [1.752, 3.54, 21.571], [2.228, 8.636, 23.525], [7.12, 2.038, 21.237], [1.739, 4.268, 18.11], [0.874, 6.911, 23.285], [1.971, 6.8, 21.586], [2.212, 1.668, 19.982], [3.66, 4.891, 18.18], [2.904, 5.349, 19.924], [2.14, 5.016, 23.594], [5.414, 1.842, 18.041], [1.585, 3.292, 15.034], [2.586, 8.719, 14.559], [3.885, 8.737, 18.094], [5.624, 9.117, 19.034], [8.967, 5.228, 21.826], [2.363, 6.936, 17.792], [0.861, 3.28, 19.535], [7.611, 7.143, 18.104], [1.279, 6.689, 19.586], [3.271, 5.161, 21.886], [0.76, 3.373, 23.265], [5.062, 6.46, 18.213], [8.63, 8.528, 22.231], [10.143, 1.408, 23.553], [6.25, 7.279, 19.709], [10.462, 5.077, 20.177], [9.856, 0.09, 14.61], [7.627, 10.322, 22.229], [8.803, 5.167, 18.341], [10.164, 5.199, 23.606], [9.615, 3.392, 18.337], [5.644, 8.376, 21.448], [7.674, 6.87, 21.233], [3.283, 8.176, 19.954], [4.189, 6.752, 22.946], [4.555, 0.009, 22.133], [7.288, 1.317, 18.507], [4.217, 7.865, 16.25], [10.461, 1.989, 14.987], [0.896, 1.672, 17.918], [4.961, 1.281, 19.962], [0.935, 10.258, 23.159], [0.414, 2.095, 12.875], [6.669, 4.851, 14.801], [2.395, 0.953, 17.19], [7.835, 3.851, 15.622], [6.767, 7.341, 11.985], [9.048, 1.568, 18.087], [0.673, 4.322, 12.983], [1.07, 5.938, 14.538], [9.241, 5.824, 12.912], [0.705, 9.493, 14.931], [8.833, 5.553, 11.109], [10.179, 4.533, 10.933], [4.231, 0.292, 17.519], [4.124, 3.056, 14.335], [2.084, 9.852, 18.129], [6.265, 2.269, 16.042], [6.392, 6.388, 16.353], [9.703, 10.271, 18.095], [5.439, 1.811, 14.527], [3.429, 5.114, 15.971], [9.385, 3.58, 14.417], [6.668, 1.701, 13.154], [8.94, 1.979, 16.316]]}, "run_times": ["melt and quench of 2 cells with the learned potential PET-MAD, 64 runs (167 atoms): 2,597 to 5,814 s each on 4 vCPUs (AMD EPYC, Intel Xeon).", "r²SCAN relaxation in VASP, 128 runs (167 atoms): 1,083 to 16,173 s each on 16 vCPUs (AMD EPYC, Intel Xeon).", "HSE06 single point in VASP, 4 runs (167 atoms): 1,856 to 2,210 s each on 16 vCPUs (AMD EPYC, Intel Xeon)."]}